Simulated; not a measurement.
{"material": "amorphous SiO₂/largely crystalline HfO₂ with an oxide layer of 50% Al and 50% P", "family": "dipole layers between amorphous silica and largely crystalline hafnia", "design": {"dopant": "P", "codopant": "Al", "share": 50}, "added_cations_1e14_per_cm2": {"Al": 3.63, "P": 3.63}, "method": "Learned potentials made this structure. NEP89 quenched the two films, and PET-MAD relaxed them, and then, with every mass set to 25 u, melted the middle of the stack at 5000 K, held it at 3200 K for 4.5 ps, cooled it to 1400 K in 9 ps and then to 100 K, and relaxed it. r²SCAN at 500 eV (PAW, Γ point, dipole correction) then relaxed it for up to 12 steps, towards 0.12 eV/Å. Atoms tagged 0 stayed where the potentials put them, and those tagged 2 moved as one body. The undoped stacks' and crystalline oxides' values were calculated beforehand in the DFT code, with the same PAW files. A threshold shift is the vacuum step of a blank, which is the same stack with a layer of HfO₂, less this stack's. In trials with P alone, no chain of bonds joined the silica to the hafnia in 3 of 16 cells. The shift of such a cell is that of two separate faces with the oxide between them, and not of a bonded gate stack.", "check_against_measurements": "This method missed its check: for six elements, differences between mean shifts were 0.32 V off, where 0.25 was allowed and predicting no change gives 0.44. That supports a large change's direction, and not its size. The other quantities are unchecked. Measured with Al alone, in other stacks: +40 mV for each 10¹⁴/cm² (Suarez-Segovia et al., IEEE Electron Device Letters), and +0.12 V for 0.56 nm of its oxide (Zheng et al., IEEE Transactions on Electron Devices, 2022). No measured shift was compared for P.", "limits": "There is no silicon channel, gate metal or fixed charge, and the layer was put at the interface by hand. The potentials have no explicit long-range electrostatics. PET-MAD's energies favour large dipoles more than r²SCAN's do, so it probably exaggerates differences between layers. The slab's free faces can set its gap. The melt's height is fixed by an assumed volume for each oxide, which the added thickness mostly repeats.", "note": "This is one small glass. Its step scatters from glass to glass by 0.6 to 1.2 V, depending on the layer, so only the mean of many is a prediction. A state's shares are as the DFT code divides it among the atoms, and another division would give other shares.", "zero_of_the_shifts": "The blank only adds HfO₂ to HfO₂, which should shift nothing, yet its vacuum step lies 0.26 ± 0.05 V from that of the stack with no layer, for an unknown cause. So the zero of these shifts is unsure by about that much, and those from the blank were mostly more negative than the measured ones. This layer's mean shift is negative from the blank and positive from the stack with no layer, so the calculation doesn't show which way it moves a threshold.", "threshold_shift_of_all_cells_V": {"mean": -0.025, "standard_error": 0.11, "cells": 124, "mean_from_the_stack_with_no_layer": 0.246}, "r2SCAN": {"vacuum_step_hafnia_less_silica_eV": -1.63, "slab_gap_eV": 4.149, "highest_filled_state_shares": {"Si": 0.03, "O": 0.95, "Hf": 0.02, "Al": 0.01, "P": 0.0}, "lowest_empty_state_shares": {"Si": 0.0, "O": 0.38, "Hf": 0.62, "Al": 0.0, "P": 0.0}, "threshold_shift_V": -0.287, "largest_force_left_eV_per_angstrom": 0.105, "dopants": {"Al": {"effective_coordination_number": 4.11, "oxygen_bond_angstrom": 1.766, "share_of_its_oxygens_on_Si": 0.06, "share_of_its_oxygens_on_Hf": 0.56}, "P": {"effective_coordination_number": 3.97, "oxygen_bond_angstrom": 1.532, "share_of_its_oxygens_on_Si": 0.12, "share_of_its_oxygens_on_Hf": 0.5}}, "Si_O_Si_bridges": 45, "oxygens_on_one_Si": 6, "O_O_bonds": 0}, "structure_from_the_learned_potentials": {"cell_angstrom": [10.5, 10.5, 29.0], "elements": "Si Si O O Si O Si O O O O O Si O O O Si O O O O Si O O Si O O O O O Si O O O O O O Si O O Si O O O Si O O O O O O Si O Si O O O Si O Si Si O Si Si Si Si Si O Si O Si O O O O Hf O Hf O O Hf O O Hf Hf Hf O Hf Hf O Hf O O O O O O O O Hf Hf O O O Hf Hf O Hf O O O O O Hf O O Hf Hf O O O Hf O O O O O Hf O O O Hf Hf O O O O Hf Hf Hf O O O O Al O P O O Al O O O O O O Al O Al P O O P P O O O O", "tags": "111011001010100101001111001110011000111011100111001000000111101000000110222122221111121121111222212122212212221121122211112111211122212211212121111111111111111111111111", "positions_angstrom": [[0.444, 9.96, 13.106], [9.898, 4.485, 11.144], [9.717, 7.735, 9.706], [8.092, 8.083, 7.543], [0.202, 2.829, 8.881], [9.744, 9.89, 14.214], [3.524, 4.917, 7.569], [3.116, 3.634, 6.624], [1.447, 9.438, 9.536], [4.098, 6.416, 5.077], [4.192, 3.141, 11.145], [0.769, 2.7, 5.648], [0.589, 8.324, 10.398], [2.774, 8.664, 6.047], [2.64, 6.227, 7.21], [7.576, 1.244, 9.515], [5.498, 5.743, 5.709], [0.219, 4.244, 9.749], [1.29, 6.825, 5.121], [4.812, 10.078, 5.641], [3.808, 8.494, 10.253], [4.392, 4.545, 10.345], [1.73, 9.563, 13.964], [3.396, 0.62, 10.452], [6.309, 0.128, 5.835], [5.06, 5.32, 7.216], [6.105, 7.828, 12.98], [4.02, 5.886, 11.146], [3.378, 4.51, 9.095], [6.863, 2.955, 7.278], [2.055, 2.389, 6.604], [5.157, 2.004, 9.03], [1.667, 7.126, 10.659], [10.346, 6.828, 7.462], [1.585, 2.335, 8.162], [8.13, 5.674, 8.556], [0.603, 0.929, 12.455], [7.33, 0.559, 10.994], [5.834, 1.046, 11.422], [6.619, 6.899, 5.653], [10.02, 1.729, 11.6], [10.305, 1.713, 9.987], [7.09, 6.9, 10.673], [3.594, 10.123, 8.076], [2.75, 7.057, 5.816], [8.305, 4.543, 10.875], [5.935, 4.672, 9.854], [7.399, 9.436, 11.204], [6.418, 1.572, 5.076], [9.166, 7.465, 5.221], [8.53, 1.163, 11.889], [3.431, 10.082, 6.47], [10.021, 4.987, 5.711], [7.791, 7.989, 5.936], [2.642, 0.963, 6.106], [6.151, 4.342, 5.102], [6.517, 0.387, 7.42], [3.192, 7.292, 11.2], [0.156, 9.012, 11.792], [3.05, 9.786, 9.57], [4.618, 1.682, 10.538], [9.66, 3.036, 7.631], [7.322, 5.456, 9.981], [9.029, 7.041, 8.382], [10.364, 6.546, 5.851], [6.956, 3.012, 5.645], [6.589, 1.735, 8.306], [8.534, 3.008, 5.249], [9.867, 3.431, 6.056], [10.165, 3.25, 12.121], [7.274, 7.964, 11.893], [7.341, 9.453, 5.383], [6.0, 7.395, 23.918], [8.392, 9.144, 21.911], [3.192, 0.394, 23.865], [4.603, 7.28, 14.165], [5.671, 2.145, 22.107], [9.809, 0.391, 22.396], [6.0, 0.395, 23.918], [3.143, 9.146, 21.909], [3.55, 7.008, 17.201], [8.478, 5.577, 17.651], [4.6, 7.359, 20.274], [0.061, 2.103, 19.058], [9.34, 9.643, 16.126], [7.144, 9.144, 23.496], [2.39, 7.356, 18.764], [7.587, 2.064, 19.971], [4.558, 7.395, 22.391], [4.479, 5.508, 14.964], [0.458, 8.098, 18.648], [9.436, 0.812, 20.148], [4.438, 3.982, 20.259], [5.671, 5.644, 22.106], [3.142, 2.146, 21.909], [0.75, 0.391, 23.921], [3.142, 5.648, 21.909], [5.405, 7.99, 16.027], [8.44, 3.896, 23.87], [5.594, 5.599, 19.806], [1.896, 5.642, 23.496], [6.0, 3.896, 23.92], [0.421, 9.143, 22.108], [8.275, 8.044, 15.933], [7.145, 5.644, 23.496], [1.895, 2.142, 23.496], [7.228, 6.93, 19.443], [7.145, 2.144, 23.497], [0.75, 3.893, 23.924], [3.191, 3.894, 23.864], [5.241, 5.763, 17.709], [3.927, 9.026, 17.853], [8.392, 2.146, 21.912], [7.143, 7.068, 17.151], [1.402, 9.541, 19.535], [3.192, 7.395, 23.867], [9.808, 7.392, 22.396], [4.559, 3.896, 22.392], [4.212, 0.301, 20.247], [1.824, 1.868, 19.635], [9.711, 3.688, 20.188], [8.877, 5.517, 19.619], [0.42, 5.642, 22.11], [3.629, 2.147, 17.635], [9.638, 7.459, 20.206], [8.015, 0.791, 16.137], [0.42, 2.143, 22.111], [3.7, 2.144, 19.724], [0.084, 5.369, 16.139], [9.253, 9.229, 18.276], [0.752, 7.392, 23.921], [1.897, 9.141, 23.495], [9.808, 3.892, 22.397], [8.41, 2.391, 18.124], [8.441, 7.395, 23.871], [8.441, 0.393, 23.869], [6.935, 0.246, 20.133], [3.272, 9.0, 19.782], [4.56, 0.396, 22.393], [7.909, 9.084, 19.735], [5.67, 9.145, 22.105], [6.679, 8.938, 18.077], [8.392, 5.646, 21.911], [7.135, 4.273, 19.905], [5.557, 4.771, 16.07], [5.773, 2.099, 18.668], [0.877, 5.028, 17.393], [8.878, 3.162, 15.822], [8.638, 7.511, 12.726], [1.358, 8.202, 14.965], [0.583, 8.553, 16.556], [10.206, 1.219, 17.045], [0.291, 7.18, 13.989], [7.075, 5.496, 15.725], [9.02, 5.408, 14.072], [2.358, 5.328, 17.165], [5.39, 9.477, 17.06], [5.601, 3.065, 16.321], [8.835, 4.966, 15.827], [9.672, 6.487, 13.255], [2.906, 7.595, 15.439], [10.298, 5.836, 11.97], [8.849, 1.932, 16.695], [5.104, 1.977, 17.269], [5.355, 0.638, 16.578], [3.268, 7.627, 12.762], [0.676, 3.586, 17.78], [0.32, 5.895, 18.588]]}, "structure_after_r2SCAN": {"cell_angstrom": [10.5, 10.5, 29.0], "elements": "Si Si O O Si O Si O O O O O Si O O O Si O O O O Si O O Si O O O O O Si O O O O O O Si O O Si O O O Si O O O O O O Si O Si O O O Si O Si Si O Si Si Si Si Si O Si O Si O O O O Hf O Hf O O Hf O O Hf Hf Hf O Hf Hf O Hf O O O O O O O O Hf Hf O O O Hf Hf O Hf O O O O O Hf O O Hf Hf O O O Hf O O O O O Hf O O O Hf Hf O O O O Hf Hf Hf O O O O Al O P O O Al O O O O O O Al O Al P O O P P O O O O", "tags": "111011001010100101001111001110011000111011100111001000000111101000000110222122221111121121111222212122212212221121122211112111211122212211212121111111111111111111111111", "positions_angstrom": [[0.439, 9.982, 13.038], [9.892, 4.508, 11.115], [9.706, 7.749, 9.693], [8.092, 8.083, 7.543], [0.202, 2.836, 8.872], [9.707, 9.894, 14.105], [3.524, 4.917, 7.569], [3.116, 3.634, 6.624], [1.445, 9.451, 9.495], [4.098, 6.416, 5.077], [4.184, 3.141, 11.141], [0.769, 2.7, 5.648], [0.595, 8.326, 10.345], [2.774, 8.664, 6.047], [2.64, 6.227, 7.21], [7.578, 1.268, 9.513], [5.498, 5.743, 5.709], [0.216, 4.257, 9.727], [1.29, 6.825, 5.121], [4.812, 10.078, 5.641], [3.803, 8.49, 10.21], [4.387, 4.543, 10.344], [1.71, 9.596, 13.912], [3.387, 0.617, 10.453], [6.309, 0.128, 5.835], [5.06, 5.32, 7.216], [6.057, 7.834, 12.894], [4.019, 5.89, 11.15], [3.374, 4.519, 9.096], [6.863, 2.955, 7.278], [2.055, 2.389, 6.604], [5.151, 1.996, 9.024], [1.661, 7.109, 10.562], [10.346, 6.828, 7.462], [1.585, 2.335, 8.162], [8.13, 5.674, 8.556], [0.6, 0.955, 12.411], [7.323, 0.584, 10.986], [5.827, 1.061, 11.416], [6.619, 6.899, 5.653], [10.003, 1.759, 11.584], [10.287, 1.729, 9.975], [7.049, 6.927, 10.607], [3.594, 10.123, 8.076], [2.75, 7.057, 5.816], [8.296, 4.578, 10.876], [5.929, 4.661, 9.855], [7.385, 9.462, 11.162], [6.418, 1.572, 5.076], [9.166, 7.465, 5.221], [8.517, 1.19, 11.887], [3.431, 10.082, 6.47], [10.021, 4.987, 5.711], [7.791, 7.989, 5.936], [2.642, 0.963, 6.106], [6.151, 4.342, 5.102], [6.517, 0.387, 7.42], [3.17, 7.29, 11.137], [0.187, 9.015, 11.74], [3.045, 9.792, 9.556], [4.607, 1.682, 10.532], [9.66, 3.036, 7.631], [7.306, 5.466, 9.964], [9.029, 7.041, 8.382], [10.364, 6.546, 5.851], [6.956, 3.012, 5.645], [6.589, 1.735, 8.306], [8.534, 3.008, 5.249], [9.867, 3.431, 6.056], [10.151, 3.279, 12.103], [7.24, 7.985, 11.826], [7.341, 9.453, 5.383], [5.914, 7.342, 23.745], [8.306, 9.091, 21.738], [3.106, 0.341, 23.692], [4.538, 7.25, 14.044], [5.585, 2.092, 21.934], [9.723, 0.338, 22.223], [5.914, 0.342, 23.745], [3.057, 9.092, 21.735], [3.483, 6.949, 17.07], [8.384, 5.512, 17.483], [4.52, 7.302, 20.104], [-0.015, 2.058, 18.879], [9.26, 9.594, 15.99], [7.058, 9.091, 23.322], [2.305, 7.3, 18.619], [7.496, 2.009, 19.801], [4.472, 7.342, 22.218], [4.383, 5.476, 14.816], [0.381, 8.053, 18.492], [9.349, 0.759, 19.97], [4.357, 3.929, 20.088], [5.585, 5.591, 21.933], [3.056, 2.092, 21.736], [0.664, 0.338, 23.748], [3.056, 5.595, 21.736], [5.357, 7.944, 15.886], [8.354, 3.842, 23.697], [5.52, 5.54, 19.645], [1.81, 5.588, 23.323], [5.914, 3.842, 23.747], [0.335, 9.09, 21.935], [8.237, 7.97, 15.782], [7.059, 5.591, 23.323], [1.809, 2.089, 23.323], [7.152, 6.876, 19.278], [7.059, 2.09, 23.323], [0.664, 3.839, 23.751], [3.105, 3.841, 23.691], [5.16, 5.7, 17.558], [3.864, 8.973, 17.708], [8.306, 2.092, 21.739], [7.067, 7.028, 16.993], [1.314, 9.484, 19.395], [3.106, 7.342, 23.694], [9.722, 7.339, 22.223], [4.473, 3.842, 22.219], [4.117, 0.252, 20.078], [1.74, 1.779, 19.459], [9.639, 3.637, 20.019], [8.802, 5.46, 19.443], [0.334, 5.589, 21.936], [3.526, 2.142, 17.466], [9.561, 7.404, 20.043], [7.906, 0.729, 16.01], [0.334, 2.09, 21.938], [3.608, 2.093, 19.558], [-0.018, 5.281, 15.961], [9.175, 9.178, 18.123], [0.666, 7.339, 23.748], [1.811, 9.088, 23.322], [9.722, 3.839, 22.224], [8.324, 2.36, 17.96], [8.355, 7.342, 23.698], [8.355, 0.34, 23.696], [6.849, 0.195, 19.988], [3.186, 8.947, 19.616], [4.474, 0.343, 22.22], [7.832, 9.045, 19.575], [5.584, 9.092, 21.932], [6.608, 8.906, 17.912], [8.306, 5.593, 21.738], [7.062, 4.216, 19.741], [5.461, 4.724, 15.908], [5.676, 2.023, 18.495], [0.79, 4.975, 17.206], [8.756, 3.103, 15.646], [8.619, 7.547, 12.628], [1.329, 8.215, 14.866], [0.522, 8.549, 16.432], [10.114, 1.186, 16.865], [0.23, 7.195, 13.937], [6.974, 5.454, 15.564], [8.929, 5.426, 13.935], [2.26, 5.31, 16.96], [5.31, 9.44, 16.903], [5.52, 3.025, 16.169], [8.729, 4.912, 15.663], [9.63, 6.512, 13.172], [2.865, 7.596, 15.331], [10.304, 5.871, 11.909], [8.747, 1.883, 16.533], [4.996, 1.935, 17.097], [5.218, 0.593, 16.408], [3.178, 7.668, 12.689], [0.624, 3.536, 17.621], [0.231, 5.846, 18.397]]}, "run_times": ["melt and quench of 2 cells with the learned potential PET-MAD, 64 runs (168 atoms): 2,604 to 7,128 s each on 4 vCPUs (AMD EPYC, Intel Xeon).", "r²SCAN relaxation, 127 runs (168 atoms): 114 to 1,436 s each on 16 vCPUs (AMD EPYC, Intel Xeon).", "HSE06 single point, 4 runs (168 atoms): 409 to 771 s each on 16 vCPUs (AMD EPYC, Intel Xeon)."]}